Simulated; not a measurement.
{"formula": "InWO4", "space_group": "P2_1/c", "property": "surface energy and band edges", "of": {"face": "(1 0 0)", "termination": "half a plane of In, with O at 0.92 Å beneath it as cut"}, "method": {"name": "r²SCAN+U (U = 3 eV on W) on a slab", "program": "dft"}, "notes": ["The cut leaves half of one plane on each side, and a face that ends in a whole plane can have very different values.", "The cut breaks 22.4 In–O (2.12 to 2.28 Å) bonds per nm², for the two new faces together.", "In the slab, the orbitals that have a U started from the crystal's own filling. The free atoms were slightly shaken. The outer ions' other fillings weren't searched, and one may lie lower.", "The slab is bare and stoichiometric. A learned potential (PET-OMat) chose its cut and starting positions, from which r²SCAN+U relaxed it.", "The values leave out spin–orbit coupling.", "The remaining notes are on the crystal's structure and ground state.", "The gap in r²SCAN+U may be too narrow, but a U on Mo or W can also open a gap in a crystal that is really a metal.", "The magnetic orders were compared without spin–orbit coupling, which is strong on W, and can change which is lowest.", "r²SCAN+U can choose the wrong magnetic order, or give one to a crystal that really has none.", "A U can give moments to a compound with one d electron that really has none, as it does the metal SrVO₃, and VO₂, whose ions really pair."], "structure": {"cell": {"a": 5.777, "b": 4.72, "c": 5.68, "beta": 110.22}, "sites": [["In", "2a", 0, 0, 0], ["W", "2d", 0.5, 0, 0.5], ["O", "4e", 0.1691, 0.1672, 0.3682], ["O", "4e", 0.3725, 0.7176, 0.6731]], "relaxed_in": "r²SCAN+U (U = 3 eV on W)", "starting_structure": "a calculated one from the Alexandria database", "slab": {"atoms": 24, "thickness_A": 10.8, "surface_cell": {"a": 4.72, "b": 5.68, "gamma": 90.0}}}, "values": {"surface_energy_J_per_m2": null, "ionisation_energy_eV": null, "electron_affinity_eV": null}, "ground_state": {"method": "r²SCAN+U", "program": "dft", "energy_above_hull_meV_per_atom": 38, "magnetic_order": "antiferromagnetic"}, "notes_on_the_results": {"notes": ["The slab, or the cell that it's set against, may not have kept the crystal's state of spins and orbitals. The relaxed slab lies lower in energy than the crystal. So its figures are unreliable, and none is given as a value.", "The remaining notes are on the crystal's structure and ground state.", "The crystal lies 38 meV per atom above another structure of this formula, one built by analogy with a form of AlWO₄, in space group Cmmm."], "on_the_method": {"known_error": "None applies, since it gives no value."}}, "run_times": {"this_property": ["The learned potential PET-OMat, first guess at the structure, which DFT may not use (24 atoms): 9 s on 4 vCPUs (AMD EPYC).", "The learned potential PET-OMat, screening and relaxations of candidate slabs, 4 runs: from 86 s (at most 96 atoms, 1 face) to 8.1 min (at most 96 atoms, 11 faces) on 16 vCPUs (AMD EPYC), summing to 15 min.", "r²SCAN+U relaxation in a fixed cell, 10 runs (spin-polarised): from 40 s (24 atoms, 20 k-points, cell with vacuum, 8 steps) to 9.3 min (144 atoms, 6 k-points, cell with vacuum, 8 steps) on 16 vCPUs, summing to 26 min.", "r²SCAN+U single point, 11 runs: from 11 s (24 atoms, 120 k-points) to 6.1 min (144 atoms, 12 k-points, spin-polarised, cell with vacuum) on 16 vCPUs, summing to 17 min.", "r²SCAN+U single point with band energies, 3 runs (spin-polarised): from 14 s (24 atoms, 64 k-points, bands at 1 k-point) to 12 min (144 atoms, 12 k-points, bands at 17 k-points, cell with vacuum) on 16 vCPUs, summing to 15 min.", "r²SCAN+U single point with band energies (24 atoms, 24 k-points, bands at 1 k-point, spin-polarised): 19 s on 4 vCPUs (Intel Xeon).", "HSE06 single point with band energies, 2 runs (24 atoms, 24 k-points, bands at 2 k-points, spin-polarised): 49 to 53 s each on 16 vCPUs (AMD EPYC).", "PBEsol+U single point, 2 runs (24 atoms, 8 k-points, spin-polarised): 8 to 9 s each on 4 vCPUs (AMD EPYC).", "PBEsol+U search for the lowest filling of the orbitals (24 atoms, 8 k-points, spin-polarised, light settings): 62 s on 4 vCPUs (AMD EPYC).", "HSE06 single point, unfinished (96 atoms, 6 k-points, spin-polarised, cell with vacuum): 5.0 h on 32 vCPUs (AMD EPYC).", "HSE06 single point (48 atoms, 8 k-points, spin-polarised, cell with vacuum): 82 min on 16 vCPUs (AMD EPYC).", "Together these used 202 vCPU-hours.", "These runs were for 3 cuts of its faces together."]}}